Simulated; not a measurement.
{"step": "CH3OH* → CH2OH* + H*", "face": "CoSi₂(110)", "about": "Part of a network of reactions for the thermal atomic layer deposition of CoSi2 on itself. The slab was cut from the crystal at rev-vdW-DF2's lattice (a = 5.349 Å), and is 7.6 Å thick, with its lowest 60% of atoms held and Co and Si outermost. In rev-vdW-DF2 its surface energy is 16% above that of the lowest face that was tried, (111), at chemical potentials midway between those of the film's equilibria with its two neighbouring solids. In rev-vdW-DF2's tests of this slab with Cl, CO and an adatom, a finer k-mesh than the energies' moved an energy of adsorption by up to 0.03 eV (1.8%), a wider cell (where the site was the same) by 0.02 eV (1.3%), and more held layers by 0.03 eV (1.8%), where the percentages are of those energies' mean size.", "method": "Plane-wave PAW DFT in our DFT code. rev-vdW-DF2 made the structures and vibrations, from starts that learned potentials proposed, and r²SCAN+rVV10, optB88-vdW and RPBE are single points on those structures. optB88-vdW is close kin to rev-vdW-DF2, so their agreement shows little, and RPBE has no dispersion, so it binds large fragments too weakly. A star marks what is adsorbed. Each fragment is alone in its cell on a clean face, where a film that grows is crowded and rough. Energies are electronic, with no zero-point energy unless they say so. The slab is Co30Si60, with its lowest 54 atoms held, in a cell of 1.21 nm² by 25 Å, with a dipole correction. Its k-mesh is 2×2 shifted for structures and 3×3 shifted for energies, which are extrapolated from a Gaussian smearing of 0.2 eV. Each energy had a search for lower electronic states. rev-vdW-DF2's also tested for a magnet, and the other methods have spin only where it found one. Wavenumbers are with the slab held still, so by the reduced mass the stretch of a bond to one of its atoms is too low, by up to about half where that atom is much the lighter. Reactants and products are each at their lowest found, and apart, from runs that aren't among those timed here. Free molecules and solids were relaxed in rev-vdW-DF2 too, in cells and meshes of their own, and each method has one cutoff for them and the slab. Atoms count as bonded within 1.22 times the sum of their covalent radii plus 0.1 Å, and hollows of different stacking aren't told apart.", "search": "The learned potential PET-MAD began 18 scans and 40 guesses with the bonds half made, and refined the lowest, which it also tried at 24 other places. Another learned potential climbed from 32 copies of the lowest tops. DFT tried 3 of the lowest paths, and a lower one may exist. Moves between sites and conformers are taken to be faster than the step. One calculator jumped between all these structures, which is the likely cause of any warning on its trajectory's energy.", "known_errors": ["Against 15 barriers of small molecules on Ru, Rh, Ir and NiAl, derived from measurements (three are those of functionals that match molecular beams, one of them RPBE), the mean absolute error was 0.41 eV (46% of the mean size) in rev-vdW-DF2, 0.50 (55%) in r²SCAN+rVV10, 0.35 (39%) in optB88-vdW and 0.16 (18%) in RPBE. On average rev-vdW-DF2 put the 7 from the gas 0.56 eV (77%) too low, the 5 splittings on the surface 0.29 eV (31%) too low and the 3 recombinations 0.28 eV (22%) too high. In rev-vdW-DF2, 29 differences between them of over 0.2 eV (0.87 on average) were 58% off, and 86% had the right sign. So rev-vdW-DF2 missed our pass mark (0.2 eV and 25%, with differences under 50% off and 85% right in sign). RPBE met it. Trends between faces are barely tested. No measured case had a halogen, a precursor or a large ligand, or was on Mo or a silicide.", "A random 162 steps were searched again on PET-MAD alone, about three times as hard and from another seed. In rev-vdW-DF2 its top was over 0.1 eV lower (about 14% of a typical barrier) in 24, and that much higher in 11. Only 10 of the lower ones were converged saddles that lead to the products, and those were at most 0.5 eV lower.", "As a test of the program alone, VASP made r²SCAN+rVV10 single points on the same structures for 1099 steps of smaller fragments without spin. Its barriers differed from our DFT code's by a mean 0.004 eV (0.6% of their mean size), and by at most 0.03."], "outcome": "The top is a saddle that was converged on DFT's forces, with a negative curvature along its mode. DFT relaxations from its two sides gave the structures before and after it. Those could stop at 0.05 eV/Å, so either may be a shelf and no true minimum.", "top_above_the_reactants_eV": {"rev-vdW-DF2": 1.14, "r²SCAN+rVV10": 1.1, "optB88-vdW": 1.26, "RPBE": 1.39, "range": "0.29 eV, 24% of their mean size (0.16 eV without RPBE)"}, "top_above_the_free_molecule_eV": {"rev-vdW-DF2": 0.47, "r²SCAN+rVV10": 0.32, "optB88-vdW": 0.54, "RPBE": 1.21, "range": "0.89 eV, 140% of their mean size (0.22 eV without RPBE)", "signs": "agree"}, "reaction_energy_eV": {"rev-vdW-DF2": 0.04, "r²SCAN+rVV10": -0.09, "optB88-vdW": 0.07, "RPBE": 0.32, "range": "0.41 eV, 315% of their mean size (0.16 eV without RPBE)", "signs": "differ"}, "rates": {"about": "By transition-state theory, at kT/h over the highest in free energy of the top and the two sides, with no tunnelling, diffusion or count of equivalent paths. Where two fragments meet, a constant is per site, and is to be multiplied by both coverages. The adsorbate's atoms vibrate harmonically on a rigid slab, with imaginary modes and those under 50 cm⁻¹ raised to that, which understates the entropy of what is loosely bound.", "°C": [200, 300, 400], "forward": {"rev-vdW-DF2_zero_point_change_to_the_top_eV": -0.15, "rev-vdW-DF2_prefactor_over_the_top_at_300_°C_per_s": "4.9e+11", "log10_rate_constant_per_s": {"rev-vdW-DF2": [1.2, 3.0, 4.3], "r²SCAN+rVV10": [1.5, 3.3, 4.6], "optB88-vdW": [-0.1, 2.0, 3.4], "RPBE": [-1.5, 0.8, 2.5], "range": [3.0, 2.5, 2.1], "range_without_RPBE": [1.6, 1.3, 1.2]}}, "backward": {"rev-vdW-DF2_zero_point_change_to_the_top_eV": -0.03, "rev-vdW-DF2_prefactor_over_the_top_at_300_°C_per_s": "1.5e+13", "log10_rate_constant_per_s": {"rev-vdW-DF2": [1.7, 3.7, 5.2], "r²SCAN+rVV10": [0.7, 3.0, 4.5], "optB88-vdW": [0.7, 3.0, 4.5], "RPBE": [2.0, 4.0, 5.4], "range": [1.3, 1.0, 0.9], "range_without_RPBE": [1.0, 0.7, 0.7]}}, "from_the_gas": {"about": "Of an ideal gas that is trapped at every collision, and then either leaves or takes this step, on 15 sites a nm².", "collisions_per_site_and_s_at_10_Pa": [14000.0, 13000.0, 12000.0], "log10_chance_per_collision": {"rev-vdW-DF2": [-8.7, -7.8, -7.2], "r²SCAN+rVV10": [-7.0, -6.5, -6.0], "optB88-vdW": [-9.4, -8.4, -7.7], "RPBE": [-16.5, -14.3, -12.7], "range": [9.5, 7.8, 6.7], "range_without_RPBE": [2.4, 1.9, 1.7]}}}, "in_rev-vdW-DF2": {"apart": {"CH3OH*": "O to 1 Co", "CH2OH*": "C to 1 Si; O to 1 Si", "H*": "H to 1 Co and 1 Si"}, "along_the_path": {"before": {"eV_against_the_top_on_the_structures_mesh": -1.0, "parting_C1–H2_Å": 1.1, "bonded": "O to 1 Si"}, "top": {"eV_against_the_top_on_the_structures_mesh": 0.0, "parting_C1–H2_Å": 1.42, "bonded": "C to 1 Co; H to 1 Co; O to 1 Si"}, "after": {"eV_against_the_top_on_the_structures_mesh": -0.58, "parting_C1–H2_Å": 2.46, "bonded": "C to 1 Co; H to 1 Co and 1 Si; O to 1 Si"}}, "at_the_top": {"bonds_to_the_slab_Å": {"C1–Co(s)": [2.09], "H2–Co(s)": [1.52], "O5–Si(s)": [1.99]}, "own_bonds_Å": {"C1–H3": 1.1, "C1–H4": 1.1, "C1–O5": 1.53, "O5–H6": 1.0}, "bader_charge_e": -0.29, "bader_charges_e": {"C1": 0.17, "H2": -0.0, "H3": 0.05, "H4": 0.06, "O5": -1.12, "H6": 0.55}, "work_function_eV": {"clean": 5.09, "with_it": 4.61}, "d_band_centre_of_the_bonded_atoms_when_clean_eV": -1.17, "largest_move_of_a_slab_atom_Å": 0.23, "wavenumbers_cm-1": "642i 123 159 188 280 315 602 694 728 823 1103 1254 1287 1392 1950 2971 3037 3262", "structure_Å": "C1 0.00 0.00 2.07; H2 1.28 -0.35 1.56; H3 -0.10 -0.86 2.74; H4 0.31 0.89 2.64; O5 -1.44 0.36 1.69; H6 -1.93 -0.49 1.51; Co(s) 0.78 -0.20 0.13; Si(s) -1.11 1.22 -0.07"}}, "notes": ["No barrier was sought between the gas and its adsorbed state."], "run_times": ["a search for a fragment's poses with the learned potential PET-MAD (96 atoms): 267 s on 16 vCPUs (AMD EPYC).", "a search for a step's saddles with the learned potential PET-MAD (96 atoms): 2,001 s on 16 vCPUs (Intel Xeon).", "rev-vdW-DF2 search for a saddle and its ends in our DFT code, with the learned potential PET-MAD choosing the steps (96 atoms): 1,090 s on 16 vCPUs (Intel Xeon).", "rev-vdW-DF2 relaxation of a slab in our DFT code (90 atoms): 25 s on 16 vCPUs (AMD EPYC).", "rev-vdW-DF2 single point on a slab in our DFT code, with a search for lower electronic states, 3 runs (90 to 96 atoms): 59 to 688 s each on 16 vCPUs (AMD EPYC, Intel Xeon).", "r²SCAN+rVV10 single point on a slab in our DFT code, with a search for lower electronic states, 2 runs (90 to 96 atoms): 132 to 187 s each on 16 vCPUs (AMD EPYC, Intel Xeon).", "optB88-vdW single point on a slab in our DFT code, with a search for lower electronic states, 2 runs (90 to 96 atoms): 111 to 154 s each on 16 vCPUs (Intel Xeon).", "RPBE single point on a slab in our DFT code, with a search for lower electronic states, 2 runs (90 to 96 atoms): 38 to 119 s each on 16 vCPUs (AMD EPYC, Intel Xeon).", "searches for saddles and their ends with a learned potential, and not DFT (96 atoms): 20 s on one shared H100.", "rev-vdW-DF2 force constants of an adsorbate by finite differences in our DFT code (96 atoms): 594 s on 16 vCPUs (AMD EPYC)."]}